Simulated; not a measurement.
{"formula": "Rh2Pt", "space_group": "P-3m1", "property": "Bader charges", "method": {"name": "r²SCAN, with Bader's analysis of the density", "program": "our DFT code", "known_error": "In our tests on over 100 crystals, our DFT code's and VASP's mean charges of an element differed by 0.01 e in the median, and by about 0.3 e at most, in perchlorates, where our DFT code's match a calculation with all the electrons."}, "notes": ["A Bader charge is not an oxidation state: in a salt it's usually smaller, and in an alloy it also counts how the atoms share the space.", "Our own script averages the atoms' charges, and gives any maximum of the density on a bond between two like atoms of a non-metal or metalloid to those atoms.", "Electrons between the atoms, as in an electride, count as an atom's unless the density has a maximum there.", "The values leave out spin–orbit coupling."], "structure": {"cell": {"a": 2.722, "c": 6.666}, "sites": [["Rh", "2d", "1/3", "2/3", 0.3404], ["Pt", "1a", 0, 0, 0]], "relaxed_in": "r²SCAN", "starting_structure": "a calculated one from the Alexandria database"}, "values": {"mean_charges_e": {"Rh": 0.08, "Pt": -0.16}, "mean_basin_volumes_Å3": {"Rh": 13.7, "Pt": 15.4}}, "ground_state": {"method": "r²SCAN", "program": "our DFT code", "energy_above_hull_meV_per_atom": 18, "magnetic_order": "none"}, "notes_on_the_results": {"notes": ["The remaining notes are on the crystal's structure and ground state.", "Another structure of this formula, one from OQMD in space group Pnma, lies 14 meV per atom below the crystal."]}, "run_times": {"this_property": ["Our DFT code, r²SCAN single point with Bader charges (3 atoms, 4,608 k-points): 28 s on 4 vCPUs (Intel Xeon)."]}}